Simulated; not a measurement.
{"material": "GaN with La on 41.7% of the cation sites, stress-free", "series": ["GaN with 20 X on cation sites, in a cell of 48 formula units, stress-free: the element X changes", "GaN with n La on cation sites, in a cell of 48 formula units, stress-free: the number n changes"], "method": "Plane-wave PAW DFT in our DFT code, with static nuclei, in a neutral periodic cell of 48 formula units, Ga28La20N48. Structures were searched with the learned potential PET-MAD, which also proposed the steps, and relaxed on r²SCAN+rVV10's forces at the k-point (¼, ¼, ¼). Values in r²SCAN, PBEsol and LDA are each relaxed again in that functional, on its own lattice, and HSE06's are single points on the r²SCAN+rVV10 structures. Energies, gaps and charges are taken on four k-points that include Γ, after a search for lower electronic states, which also tries spin in the main method, and in the others if the gap is narrow. A gap is between the last filled and the first empty level there, a defect's included. The smooth cutoff is centred at 570 eV, or 510 eV in HSE06. The cell's size and c/a are free, and it keeps its hexagonal or cubic shape. The cations are in one fixed quasi-random arrangement. Coordinations are Hoppe's effective ones, with their weighted bond lengths. The layered structure is the wurtzite's own cell, relaxed with each column's mean buckling held at zero, so it needn't be a minimum. Rock salt and zinc blende have a quasi-random arrangement of their own. Two cells' levels are lined up by the mean electrostatic potential at their N atoms. There is no vibrational, surface or interface energy.", "known_errors": ["The checks against measurements give mean differences, for r²SCAN+rVV10 unless another method is named. Our marks were set beforehand. A value's is in brackets, and changes between compositions or stresses have to be within 50% of their size, with 80% going the right way.", "The lattice constant a, against AlScN and GaScN films: 0.8% off on 13 values (mark 1%); the changes are 31% off; 9 of 9 go the right way. This met our marks.", "The ratio c/a, against AlScN, AlBN, GaScN and ZnMgO films: 0.9% off on 20 values (mark 1.5%); the changes are 33% off; 12 of 12 go the right way. This met our marks.", "The HSE06 gap, against AlScN, AlBN, AlYN and ZnMgO films: 12% off on 13 values (mark 10%); the changes are 39% off; 7 of 8 go the right way. This missed our marks.", "The dopant's share past which rock salt is lower than wurtzite, against where it first appears in films: 33% off on 4 values (mark 25%). This missed our marks. It's 49% against 35 to 40% in AlScN, 37% against 58% in ZnMgO, and 19% against 30% in AlCrN.", "Other dopants weren't checked, nor the effects of vacancies or strain.", "VASP's r²SCAN+rVV10 differs by 1% on 7 energies (of 339 meV per formula unit on average).", "In undoped crystals, on 33 energies (of 350 meV per formula unit on average), the differences from the RPA are 3% for r²SCAN+rVV10, 5% for r²SCAN, 9% for PBEsol, 6% for LDA and 4% for HSE06.", "A doped cell's stress-free phases are searched twice, the second time harder. So a lower form may remain.", "Another quasi-random arrangement of the dopants changed 36 energies between phases by 5% on average, and 27 meV per formula unit at most."], "doubts": ["Some of these results are doubtful; see the notes after them."], "changes": {"from": "GaN, stress-free", "the wurtzite phase's gap, in eV": {"r²SCAN+rVV10": -1.08, "PBEsol": -0.78, "LDA": -1.16, "HSE06": -1.22, "methods_agree_on_the_sign": "yes among these, but the wurtzite phase isn't kept in r²SCAN"}, "the wurtzite phase's last filled and first empty levels, in eV": {"HSE06": [-0.07, -1.29]}}, "phases": {"wurtzite": {"search": "PET-MAD relaxed 27 starts, of which 0 kept this phase, and r²SCAN+rVV10 refined 2.", "r²SCAN+rVV10": {"a_A": 3.519, "c_A": 5.591, "c_over_a": 1.589, "mean_u": 0.3808, "least_and_most_buckling_of_a_column_A": [0.23, 0.98], "volume_per_cation_site_A3": 29.98, "by_element": {"Ga": {"coordination": 3.8, "bond_A": 1.979, "bader_charge_e": 1.57}, "La": {"coordination": 4.0, "bond_A": 2.388, "bader_charge_e": 1.82}, "N": {"coordination": 3.0, "bond_A": 2.042, "bader_charge_e": -1.67}}}, "PBEsol": {"a_A": 3.54, "c_A": 5.532}, "LDA": {"a_A": 3.48, "c_A": 5.526}, "gap_eV": {"r²SCAN+rVV10": 1.29, "PBEsol": 1.11, "LDA": 0.97, "HSE06": 2.04}}, "layered hexagonal (held flat)": {"not_found": "In r²SCAN+rVV10 it distorted past our own limit of 0.40 Å rms. It ended 0.56 Å rms from that lattice's sites. That end lies at +216.2 meV per formula unit from the wurtzite phase."}, "rock salt": {"search": "PET-MAD relaxed 27 starts, of which 0 kept this phase, and r²SCAN+rVV10 refined 2.", "not_found": "In r²SCAN+rVV10 it distorted past our own limit of 0.40 Å rms. It ended 0.96 Å rms from that lattice's sites. That end lies at +172.2 meV per formula unit from the wurtzite phase."}, "zinc blende": {"search": "PET-MAD relaxed 27 starts, of which 0 kept this phase, and r²SCAN+rVV10 refined 2.", "not_found": "In r²SCAN+rVV10 it distorted past our own limit of 0.40 Å rms. It ended 0.46 Å rms from that lattice's sites. That end lies at +19.1 meV per formula unit from the wurtzite phase."}}, "r²SCAN+rVV10_structure_of_the_wurtzite_phase": {"cell_A": [[10.556, 0.0, 0.0], [0.0, 12.19, 0.0], [0.0, 0.0, 11.182]], "fractional_positions": {"Ga": "0.0072 0.0151 0.9651; 0.1721 0.2377 0.9846; 0.9956 0.0327 0.4937; 0.1463 0.2641 0.5121; 0.9929 0.1746 0.7434; 0.1530 0.4103 0.7535; 0.9913 0.6668 0.2782; 0.1581 0.9231 0.2557; 0.9893 0.4924 0.5283; 0.9835 0.6689 0.7565; 0.1526 0.9177 0.7431; 0.3316 0.1783 0.2575; 0.4993 0.4044 0.2698; 0.5232 0.2538 0.4968; 0.4957 0.7490 0.9973; 0.5407 0.9173 0.2416; 0.5126 0.9002 0.7500; 0.8313 0.2508 0.9703; 0.6983 0.0120 0.5020; 0.8438 0.2587 0.5188; 0.6801 0.1651 0.7206; 0.8307 0.4163 0.7470; 0.6499 0.4926 0.9942; 0.8518 0.9079 0.2524; 0.6860 0.4899 0.5148; 0.8295 0.6961 0.5311; 0.6717 0.6594 0.7576; 0.8522 0.9188 0.7257", "La": "0.0055 0.1407 0.2323; 0.1509 0.4010 0.2629; 0.9780 0.4901 0.9849; 0.1101 0.7830 0.0201; 0.1364 0.7808 0.4961; 0.3411 0.9904 0.0134; 0.5209 0.2537 0.0180; 0.3499 0.0204 0.4668; 0.3187 0.1437 0.7342; 0.5119 0.4057 0.7421; 0.3187 0.4976 0.0084; 0.3389 0.6839 0.2467; 0.3357 0.4956 0.5020; 0.5282 0.7753 0.5068; 0.3225 0.6899 0.7637; 0.6937 0.0107 0.9618; 0.6742 0.1392 0.2700; 0.8184 0.4018 0.2607; 0.7970 0.7695 0.9999; 0.6790 0.6531 0.2476", "N": "0.0157 0.9640 0.1431; 0.1882 0.2270 0.1608; 0.9947 0.1903 0.4493; 0.1354 0.4182 0.4692; 0.0045 0.0121 0.6707; 0.1394 0.2591 0.6863; 0.9990 0.1723 0.9255; 0.1585 0.3868 0.9292; 0.9833 0.5252 0.2003; 0.1429 0.7630 0.2512; 0.9773 0.6433 0.4574; 0.1402 0.9701 0.4150; 0.9920 0.5010 0.7111; 0.1237 0.7628 0.7132; 0.9672 0.6688 0.9265; 0.1606 0.9516 0.9080; 0.3468 0.0013 0.2320; 0.4919 0.2477 0.2311; 0.3192 0.2157 0.4375; 0.5435 0.4067 0.4472; 0.3401 0.9398 0.6792; 0.5144 0.2205 0.6664; 0.3353 0.1718 0.9357; 0.4962 0.4237 0.9435; 0.3443 0.4862 0.2476; 0.5252 0.7750 0.1714; 0.3337 0.6889 0.4662; 0.5568 0.9539 0.4088; 0.3073 0.4955 0.7222; 0.5324 0.7469 0.7059; 0.3197 0.6989 0.9908; 0.5201 0.8926 0.9215; 0.7011 0.9686 0.1700; 0.8272 0.2374 0.1444; 0.6892 0.1750 0.4740; 0.8396 0.4125 0.4750; 0.6843 0.9937 0.6820; 0.8381 0.2550 0.6924; 0.6833 0.1848 0.8931; 0.7925 0.4055 0.9216; 0.6364 0.4738 0.1695; 0.8613 0.7563 0.2090; 0.6831 0.6407 0.4561; 0.8508 0.9655 0.4161; 0.6938 0.5119 0.6878; 0.8291 0.7478 0.6936; 0.6352 0.6447 0.9351; 0.8772 0.9236 0.8962"}}, "notes_on_the_results": {"doubts": ["In r²SCAN, the wurtzite phase stayed polar, but distorted past our own limit of 0.40 Å rms. It ended with a mean buckling of 0.66 Å, 1 column flat, and its atoms 0.43 Å rms sideways from their sites."]}, "run_times": ["one phase's search with PET-MAD, and its r²SCAN+rVV10 relaxations in our DFT code, 3 runs (96 atoms): 393 to 965 s each on 4 vCPUs (AMD EPYC).", "one phase's search with PET-MAD, and its r²SCAN+rVV10 relaxations in our DFT code, 3 runs (96 atoms): 268 to 541 s each on 8 vCPUs (AMD EPYC).", "relaxations in our DFT code, with steps from PET-MAD, with no result as it ran out of memory: 214 s on 8 vCPUs (AMD EPYC).", "one route's r²SCAN+rVV10 relaxations and elastic bands in our DFT code, with starts and steps from PET-MAD (96 atoms): 391 s on 16 vCPUs (AMD EPYC).", "r²SCAN+rVV10 single points in our DFT code, with a search for lower electronic states and Bader charges (96 atoms): 484 s on 8 vCPUs (AMD EPYC).", "the phases, bands and saddle relaxed again in r²SCAN, in our DFT code, with steps from PET-MAD (96 atoms): 363 s on 4 vCPUs (AMD EPYC).", "the phases, bands and saddle relaxed again in PBEsol, in our DFT code, with steps from PET-MAD (96 atoms): 162 s on 4 vCPUs (AMD EPYC).", "PBEsol single points in our DFT code, with a search for lower electronic states (96 atoms): 23 s on 8 vCPUs (AMD EPYC).", "the phases, bands and saddle relaxed again in LDA, in our DFT code, with steps from PET-MAD (96 atoms): 119 s on 4 vCPUs (AMD EPYC).", "LDA single points in our DFT code, with a search for lower electronic states (96 atoms): 18 s on 8 vCPUs (AMD EPYC).", "HSE06 single points in our DFT code, with a search for lower electronic states (96 atoms): 35 s on one H200."]}